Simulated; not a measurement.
{"formula": "Ba2GeS5", "space_group": "Cm", "property": "large polarons", "method": {"name": "r²SCAN+rVV10, by Fröhlich's model and Feynman's solution of it, from the band masses, the Born charges and the vibrations at Γ, with the response to a field in r²SCAN", "program": "dft", "known_error": "In our tests on six simple semiconductors and halides, the electrons' coupling lay within 20% of the value that follows from measurements in five (listed by Devreese, arXiv:cond-mat/0004497) and was half of it in CuCl (whose measured phonon we took from memory), and holes, edges of d or f bands and compounds of Pb, Bi or Po weren't tested."}, "notes": ["Masses are in electron masses, at the polar phonons' energy from each band edge, and α is the Fröhlich coupling. The model leaves out short-range forces, which can trap a carrier whatever its α.", "Here k is in the reciprocal vectors of the cell that is given.", "The remaining notes are on the crystal's structure and ground state.", "The gap in r²SCAN+rVV10 is typically 20 to 30% too narrow, by our tests."], "values": {"electron_frohlich_coupling": null, "electron_polaron_binding_meV": null, "electron_polaron_mass_m_e": null, "hole_frohlich_coupling": 3.68, "hole_polaron_binding_meV": 80, "hole_polaron_mass_m_e": 3.0, "mean_longitudinal_polar_phonon_meV": 21}, "structure": {"cell": {"a": 8.3, "b": 10.153, "c": 6.485, "beta": 127.5}, "sites": [["Ba", "4b", 0, 0.2395, 0], ["Ge", "2a", 0.4899, 0, 0.365], ["S", "2a", 0.2433, 0, 0.9458], ["S", "2a", 0.751, 0, 0.079], ["S", "2a", 0.7989, 0, 0.4328], ["S", "4b", 0.4846, 0.1945, 0.5062]], "relaxed_in": "r²SCAN+rVV10", "starting_structure": "a calculated one from the Alexandria database"}, "ground_state": {"method": "r²SCAN+rVV10", "program": "dft", "energy_above_hull_meV_per_atom": 88, "magnetic_order": "none"}, "notes_on_the_results": {"notes": ["ε∞ is 4.97 and ε₀ is 12.4, and 1/ε∞ − 1/ε₀, as a mean over directions, is 0.121. The longitudinal polar modes that screen most lie between 11 and 48 meV. One mean stands for them only roughly.", "Electrons, at a point near k = (0.31, 0, −0.55): the conductivity mass is 0.77, and α uses ⟨√m⟩² = 0.90. Summed over the polar modes, α is 3.01, and with a mean phonon of 21 meV the length √(ħ/2mω) is 14.2 Å. The polaron is bound by 66.0 meV, and its mass is 1.6. With the band's anisotropy, the coupling adds to the polaron's mass, to first order, as α = 3.37 would in a round band. By direction and band, the masses run from about 0.49 to 2.0 or more, so one mass stands for them only roughly. None of these numbers for the electrons counts as a value, since in r²SCAN+rVV10 another valley at a point near k = (0, 0.36, 0.5), or a flat stretch of the band, lies within 0.05 eV of their edge, and the model leaves that out.", "Holes, at a point near k = (0.07, 0, −0.33): the conductivity mass is 1.1, and α uses ⟨√m⟩² = 1.3. Summed over the polar modes, α is 3.68, and with a mean phonon of 21 meV the length √(ħ/2mω) is 11.9 Å. The polaron is bound by 80.2 meV, and its mass is 3.0. With the band's anisotropy, the coupling adds to the polaron's mass, to first order, as α = 4.57 would in a round band. By direction and band, the masses run from about 0.55 to 6.2 or more, so one mass stands for them only roughly.", "Each band within 0.12 eV of an edge is calculated out to 0.4 Å⁻¹ from it, and interpolated smoothly between the calculated directions. The conductivity mass is from the carriers' mean squared speed in those bands, by Boltzmann's weights. Their kT is set to two fifths of the phonons' energy, so that a parabolic band's current would be carried at that energy.", "For the coupling and the range of masses, a band is taken as a parabola in each direction, which understates α and the polaron's mass where it flattens further out. Where it doesn't reach the phonons' energy, the parabola is fitted where it comes nearest to that, and is rough. In the coupling, a split-off band counts by its Boltzmann factor at 300 K, or is left out if it's over 0.04 eV away and flat in some direction. A polaron's mass is the conductivity mass times the factor that Feynman's whole solution gives for the ellipsoid that best fits its band."]}, "run_times": {"this_property": ["r²SCAN+rVV10 finite-difference Γ-point phonons with their ground state (8 atoms, 80 k-points): 31 s on 16 vCPUs (AMD EPYC).", "r²SCAN DFPT permittivity and Born charges with their ground state (8 atoms, 80 k-points, further k-points of its own for the field's response): 18 s on 16 vCPUs (AMD EPYC).", "r²SCAN+rVV10 single point with band energies, 2 runs (8 atoms, 48 k-points): 14 s (bands at 196 k-points) and 17 s (bands at 197 k-points) on 16 vCPUs (Intel Xeon).", "r²SCAN+rVV10 single point with band energies, 4 runs (8 atoms, 48 k-points): from 3 s (bands at 1 k-point) to 4 s (bands at 10 k-points) on 4 vCPUs (AMD EPYC), summing to 15 s.", "Together these used 22 vCPU-minutes."]}}